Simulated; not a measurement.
{"formula": "ZrNbO4F", "space_group": "P222_1", "property": "Seebeck coefficient against doping and temperature", "of": {"carriers": "electrons"}, "method": {"name": "Boltzmann equation at a constant relaxation time, on r²SCAN's bands with spin–orbit coupling", "program": "The DFT code and BoltzTraP2 26.3.1", "known_error": "In our only tests with gaps over 1 eV in r²SCAN, on three oxides and TiCoSb, whose gaps reach 2.2 eV, it fell short of all 14 measured coefficients, typically by a third."}, "notes": ["BoltzTraP2 interpolated the bands from 167 k-points that symmetry leaves distinct, and misses further points near the edges by about 1 meV.", "Each mass is that of one parabolic band with as many electrons and the same conductivity or Seebeck coefficient.", "While one sign of carrier conducts, the coefficient depends on how the relaxation time changes with energy, and not on its length. The second set of values has scattering in proportion to the density of states, which in doped crystals missed measurements by more, nearly always falling short, and sometimes had the wrong sign.", "Doping only moves the Fermi level in the static crystal's bands, which is crude at 10²¹ per cm³. Phonon drag and polarons are left out, and whether the crystal can be so doped or so heated isn't calculated.", "The remaining notes are on the crystal's structure and ground state.", "In a wide-gap oxide of Ti, V, Nb, Ta, Mo or W, the gap in r²SCAN is typically 0 to 15% below the measured edge of absorption, by our tests."], "caution": "Some of these results are doubtful; see the notes after them.", "structure": {"cell": {"a": 4.147, "b": 6.215, "c": 7.241}, "sites": [["Zr", "2c", 0, 0.4548, 0.25], ["Nb", "2a", 0.9051, 0, 0], ["O", "2a", 0.4809, 0, 0], ["O", "2c", 0, 0.1103, 0.25], ["O", "4e", 0.0151, 0.3097, 0.5554], ["F", "2d", 0.5, 0.4361, 0.25]], "relaxed_in": "r²SCAN", "starting_structure": "a calculated one, made by putting other elements into a structure from the Materials Project or the Crystallography Open Database and relaxing it with the learned potential PET-OMat"}, "values": {"net_doping_per_cm3": [1e+18, 1e+19, 1e+20, 1e+21], "seebeck_coefficient_microvolt_per_K": {"300 K": [-657, -459, -262, -85], "600 K": [-733, -535, -337, -151], "900 K": [-784, -585, -388, -197]}, "seebeck_coefficient_with_scattering_by_density_of_states_microvolt_per_K": {"300 K": [-613, -415, -225, -55], "600 K": [-688, -490, -292, -101], "900 K": [-731, -533, -335, -141]}, "seebeck_coefficient_by_axis_microvolt_per_K": {"a": {"300 K": [-677, -480, -297, -203], "600 K": [-880, -682, -486, -291], "900 K": [-923, -726, -527, -324]}, "b": {"300 K": [-655, -457, -260, -75], "600 K": [-716, -518, -319, -125], "900 K": [-758, -559, -361, -168]}, "c": {"300 K": [-657, -459, -263, -85], "600 K": [-732, -533, -336, -148], "900 K": [-777, -578, -381, -188]}}, "conductivity_over_relaxation_time_1e18_per_ohm_m_s": {"300 K": [0.015, 0.15, 1.5, 14], "600 K": [0.013, 0.13, 1.3, 12], "900 K": [0.011, 0.11, 1.1, 9.7]}, "conductivity_over_relaxation_time_by_axis_1e18_per_ohm_m_s": {"a": {"300 K": [0.00087, 0.0087, 0.084, 1.1], "600 K": [0.0016, 0.016, 0.17, 2.2], "900 K": [0.0026, 0.026, 0.27, 3.1]}, "b": {"300 K": [0.015, 0.15, 1.5, 13], "600 K": [0.012, 0.12, 1.2, 9.9], "900 K": [0.0088, 0.088, 0.87, 7.4]}, "c": {"300 K": [0.03, 0.3, 3.0, 27], "600 K": [0.026, 0.26, 2.5, 23], "900 K": [0.021, 0.21, 2.0, 19]}}, "fermi_level_above_the_conduction_band_bottom_eV": {"300 K": [-0.13, -0.07, -0.01, 0.09], "600 K": [-0.32, -0.2, -0.08, 0.07], "900 K": [-0.54, -0.36, -0.18, 0.02]}, "conductivity_mass_in_electron_masses": {"300 K": [1.8, 1.8, 1.9, 2.1], "600 K": [2.2, 2.2, 2.2, 2.4], "900 K": [2.6, 2.6, 2.7, 2.9]}, "seebeck_mass_in_electron_masses": {"300 K": [3.5, 3.5, 3.5, 3.0], "600 K": [3.2, 3.2, 3.2, 3.1], "900 K": [3.2, 3.2, 3.2, 3.1]}, "highest_power_factor_over_relaxation_time_1e10_W_per_m_K2_s": {"300 K": 13, "600 K": 27, "900 K": 38}, "doping_at_that_power_factor_per_cm3": {"300 K": 3e+20, "600 K": 8e+20, "900 K": 1e+21}, "seebeck_coefficient_at_that_power_factor_microvolt_per_K": {"300 K": -165, "600 K": -168, "900 K": -197}, "gap_of_these_bands_eV": 3.58}, "ground_state": {"method": "r²SCAN", "program": "dft", "energy_above_hull_meV_per_atom": 37, "magnetic_order": "none"}, "notes_on_the_results": {"notes": ["The bands have a gap of 3.58 eV, against a gap of 3.60 eV without spin–orbit coupling.", "Within 0.3 eV of their bottom, the conduction bands have minima at Γ (one valley), at Γ (one valley, 0.15 eV higher), at the zone-boundary point k = (0, 0.5, 0) (one valley, in one spin–orbit branch, 0.21 eV higher) and at the zone-boundary point k = (0, 0.5, 0.5) (one valley, in one spin–orbit branch, 0.30 eV higher). Here k is in the reciprocal axes of the conventional cell. Valleys with a barrier of under 15 meV between them count as one. Where the coupling parts the spins, a valley that is named for a point may lie beside it.", "The values without an axis are for grains of all orientations side by side. It can conduct under 5% as well along a as it does at best, so the coefficient there is of little use.", "The highest power factor is sought among the dopings of 10¹⁷ to 10²¹ per cm³ that give the coefficient the carriers' own sign, and leave the Fermi level within 0.5 eV of the gap. At 900 K it is still rising at one of those limits."]}, "run_times": {"this_property": ["r²SCAN+SOC single point with band energies, 3 runs (14 atoms, 48 k-points): from 20 s (bands at 48 k-points) to 60 s (bands at 151 k-points) on 16 vCPUs (Intel Xeon), summing to 1.7 min.", "BoltzTraP2, band interpolation and Boltzmann transport (14 atoms, 28 bands, 167 irreducible k-points): 8 s on 4 vCPUs (Intel Xeon).", "BoltzTraP2, band interpolation and search for valleys (14 atoms, 28 bands, 167 irreducible k-points): 3 s on 4 vCPUs (Intel Xeon).", "Together these used 28 vCPU-minutes."]}}